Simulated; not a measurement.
{"material": "amorphous Si₆₁B₃₉ oxide", "family": "silicate glasses and oxynitrides", "design": {"base": "Si", "second": "B", "second_percent": 39, "third": null, "third_percent": 0, "fourth": null, "fourth_percent": 0, "nitrogen": 0}, "nominal_atomic_percent": {"B": 13.9, "O": 64.35, "Si": 21.75}, "method": "One cell of this glass, which learned potentials quenched from the melt and DFT then relaxed. One cell's values scatter about the glass's. Springs kept the hot anions from pairing. So fast a quench leaves more disorder than a real glass has, and the composition may really crystallise or unmix. VASP then calculated the cells in r²SCAN+rVV10 at one k-point, without spin. A learned potential proposes how the ions follow a strain or a field, and directions in which it slides are pinned. That can leave one cell's modulus a fifth too high. The moduli are Voigt's averages, an upper bound. Neighbours are counted within 1.32 times the cation's usual distance to its three nearest anions, and their means are over the cations. The mean bond length averages each kind of bond's median. The formation energy is from the elements' crystals and molecules, with no correction. The electrons' responses are plain r²SCAN's. The spectrum is of independent electrons on a finer mesh, with the empty bands raised by HSE06's shift. Tauc's line is fitted where α is 30,000 to 200,000 per cm, and no gap is given where it ends well below the cells' lowest transitions. The index is at 633 nm, from ε∞ in a finite field, with that spectrum's dispersion.", "check_against_measurements": {"summary": "Against measurements on dense films and bulk glasses of oxides and oxynitrides, this method's mean error, and its root-mean-square error in a change, were: density 1% low and 5% (45 cases); Young's modulus 18% low and 21% (29 cases); index 1% high and 3% (34 cases); dielectric constant κ 3% low and 37% (76 cases); Tauc gap 13% low and 23% (31 cases, and 1 with no value). Over amorphous materials of all sorts, they were 1% high and 2% for 50 bond lengths, and 1% high and 13% for 53 coordination numbers. No formation energy or thermal conductivity was compared.", "properties": {"density": {"bar": "met", "least_change_taken_as_resolved": "12%"}, "Young's modulus": {"bar": "missed, with an error in a change of 21% (23% among films), against a bar of 11% and 64% for predicting no change", "least_change_taken_as_resolved": "26%"}, "refractive index": {"bar": "missed, with an error in a change of 4.1% among films, against a bar of 3.5% and 19% for predicting no change", "least_change_taken_as_resolved": "7%"}, "dielectric constant κ": {"bar": "missed, with an error in a change of 37% (45% among films), against a bar of 15% and 90% for predicting no change", "least_change_taken_as_resolved": "45%"}, "Tauc gap": {"bar": "missed, with an error in a change of 23%, against a bar of 9% and 39% for predicting no change", "least_change_taken_as_resolved": "26%"}, "mean bond length": {"bar": "missed, with an error in a change of 2.7% among films, against a bar of 2% and 22% for predicting no change", "least_change_taken_as_resolved": "4%"}, "mean coordination number": {"bar": "missed, with an error in a change of 13% (15% among films), against a bar of 10% and 69% for predicting no change", "least_change_taken_as_resolved": "17%"}}}, "atoms_in_the_cell": {"B": 14, "O": 65, "Si": 22}, "density_g_per_cm3": 2.009, "youngs_modulus_gpa": 39.271, "mean_coordination": 3.611, "mean_bond_length_angstrom": 1.539, "formation_energy_ev_per_atom": -2.809, "bulk_modulus_gpa": 27.923, "shear_modulus_gpa": 15.515, "failures": [], "structure_from_the_learned_potential": {"cubic_cell_side_angstrom": 11.458, "positions_angstrom": {"B": [[4.352, 11.345, 1.758], [9.891, 10.733, 2.941], [7.67, 8.631, 9.065], [9.353, 6.583, 5.972], [3.054, 8.493, 1.412], [3.902, 1.012, 3.932], [10.789, 8.395, 6.903], [0.631, 5.444, 3.454], [8.013, 2.584, 8.289], [2.986, 7.201, 9.163], [5.811, 5.953, 2.545], [5.543, 6.304, 7.057], [10.224, 6.17, 2.024], [4.282, 2.832, 2.321]], "O": [[3.782, 0.01, 3.0], [9.228, 9.539, 2.939], [9.701, 5.275, 5.806], [10.761, 0.361, 6.508], [6.292, 5.868, 5.989], [3.274, 1.347, 8.742], [6.86, 3.292, 8.135], [5.329, 3.271, 1.534], [3.472, 0.772, 5.21], [11.072, 2.451, 1.505], [10.626, 3.575, 10.654], [6.138, 4.304, 10.543], [2.338, 10.932, 7.39], [1.137, 4.482, 0.74], [8.013, 7.582, 9.922], [6.457, 8.83, 8.496], [8.759, 9.516, 9.073], [10.54, 11.167, 4.039], [4.42, 8.589, 1.52], [7.056, 8.634, 1.708], [4.342, 3.62, 8.851], [10.761, 7.92, 10.278], [0.879, 5.154, 6.491], [9.893, 0.064, 1.836], [0.92, 0.195, 0.934], [5.631, 10.873, 1.632], [0.26, 8.509, 7.897], [10.694, 9.274, 5.882], [3.311, 7.521, 4.58], [2.236, 9.38, 0.788], [10.909, 1.937, 8.571], [11.338, 6.393, 2.797], [10.899, 2.932, 6.131], [8.676, 2.045, 7.205], [8.532, 2.442, 9.551], [1.812, 3.67, 8.403], [2.009, 10.93, 10.088], [5.915, 8.186, 4.767], [8.393, 7.196, 5.226], [4.211, 7.708, 9.493], [3.598, 0.116, 0.637], [6.852, 6.155, 3.385], [2.543, 2.78, 10.739], [4.671, 7.358, 6.863], [0.301, 5.926, 8.891], [4.33, 10.334, 8.973], [9.169, 9.229, 0.316], [1.364, 10.638, 5.101], [6.088, 5.743, 1.228], [9.259, 7.118, 1.871], [5.725, 5.697, 8.26], [10.302, 0.98, 10.934], [3.755, 4.885, 0.203], [2.789, 6.128, 8.304], [1.903, 7.809, 9.745], [10.089, 4.983, 1.349], [10.001, 7.283, 6.948], [2.49, 7.437, 2.041], [1.979, 5.497, 3.589], [11.458, 4.423, 4.103], [2.989, 3.002, 1.892], [5.804, 9.326, 10.906], [4.48, 2.196, 3.526], [4.515, 5.854, 2.997], [3.907, 9.704, 5.746]], "Si": [[2.984, 2.854, 9.177], [11.103, 4.447, 5.675], [10.095, 2.225, 9.932], [2.583, 3.802, 0.534], [4.45, 8.218, 5.488], [2.785, 10.872, 5.838], [0.407, 7.52, 9.188], [11.08, 3.878, 0.718], [5.339, 4.537, 0.464], [6.869, 6.86, 4.832], [5.815, 4.234, 8.948], [10.295, 1.786, 7.081], [9.299, 8.559, 10.329], [2.163, 10.903, 0.243], [5.773, 9.355, 1.053], [3.106, 6.596, 3.277], [11.232, 10.726, 5.418], [5.143, 9.028, 9.455], [1.46, 5.196, 8.009], [8.679, 8.613, 1.735], [10.932, 0.92, 0.966], [2.989, 11.229, 8.829]]}}, "structure_relaxed_by_dft": {"cubic_cell_side_angstrom": 11.435, "positions_angstrom": {"B": [[4.335, 11.338, 1.743], [9.85, 10.723, 2.948], [7.657, 8.612, 9.035], [9.339, 6.57, 5.972], [3.032, 8.478, 1.411], [3.903, 1.036, 3.929], [10.786, 8.368, 6.904], [0.638, 5.424, 3.45], [7.992, 2.571, 8.26], [2.993, 7.165, 9.158], [5.813, 5.95, 2.525], [5.522, 6.293, 7.041], [10.203, 6.166, 2.027], [4.291, 2.854, 2.322]], "O": [[3.776, 0.043, 2.988], [9.189, 9.529, 2.946], [9.689, 5.264, 5.79], [10.761, 0.34, 6.508], [6.277, 5.864, 5.973], [3.257, 1.326, 8.73], [6.838, 3.277, 8.095], [5.337, 3.293, 1.528], [3.469, 0.79, 5.207], [11.051, 2.459, 1.5], [10.624, 3.574, 10.621], [6.142, 4.294, 10.506], [2.324, 10.891, 7.363], [1.138, 4.496, 0.738], [7.992, 7.556, 9.901], [6.445, 8.82, 8.47], [8.762, 9.49, 9.051], [10.515, 11.147, 4.041], [4.396, 8.598, 1.541], [7.024, 8.615, 1.73], [4.329, 3.596, 8.839], [10.738, 7.888, 10.283], [0.875, 5.147, 6.472], [9.846, 0.085, 1.846], [0.897, 0.194, 0.936], [5.619, 10.871, 1.612], [0.274, 8.482, 7.908], [10.713, 9.235, 5.871], [3.301, 7.518, 4.554], [2.215, 9.363, 0.785], [10.893, 1.928, 8.557], [11.314, 6.379, 2.81], [10.88, 2.915, 6.124], [8.661, 2.012, 7.187], [8.513, 2.452, 9.527], [1.8, 3.648, 8.382], [1.973, 10.896, 10.06], [5.906, 8.17, 4.742], [8.379, 7.19, 5.229], [4.219, 7.67, 9.484], [3.572, 0.123, 0.624], [6.854, 6.138, 3.373], [2.528, 2.771, 10.724], [4.653, 7.353, 6.844], [0.301, 5.896, 8.889], [4.302, 10.292, 8.962], [9.126, 9.215, 0.321], [1.377, 10.615, 5.059], [6.08, 5.767, 1.201], [9.236, 7.112, 1.883], [5.699, 5.684, 8.243], [10.262, 0.983, 10.916], [3.757, 4.887, 0.176], [2.787, 6.106, 8.282], [1.912, 7.759, 9.764], [10.07, 4.985, 1.34], [9.982, 7.267, 6.957], [2.482, 7.401, 2.02], [1.988, 5.466, 3.579], [0.004, 4.397, 4.09], [2.997, 3.023, 1.889], [5.795, 9.292, 10.891], [4.487, 2.217, 3.523], [4.517, 5.839, 2.983], [3.917, 9.702, 5.713]], "Si": [[2.969, 2.833, 9.16], [11.083, 4.426, 5.66], [10.072, 2.227, 9.912], [2.582, 3.81, 0.527], [4.442, 8.209, 5.465], [2.787, 10.86, 5.814], [0.414, 7.49, 9.199], [11.061, 3.883, 0.71], [5.345, 4.546, 0.445], [6.864, 6.846, 4.817], [5.8, 4.215, 8.915], [10.279, 1.764, 7.067], [9.276, 8.532, 10.318], [2.136, 10.883, 0.237], [5.754, 9.342, 1.062], [3.105, 6.572, 3.263], [11.225, 10.694, 5.404], [5.136, 8.998, 9.441], [1.457, 5.174, 7.99], [8.645, 8.598, 1.744], [10.89, 0.927, 0.971], [2.962, 11.188, 8.808]]}}, "run_times": ["melt and quench on the learned potential PET-MAD-S 1.6 (with VASP's single points, to correct its pressure), 6 runs (101 atoms): 6,829 to 8,253 s each on 4 vCPUs (AMD EPYC).", "r²SCAN+rVV10 relaxation in VASP, 6 runs (101 atoms): 195 to 372 s each on 16 vCPUs (AMD EPYC, Intel Xeon).", "r²SCAN response to a field in VASP, 4 runs (101 atoms): 624 to 1,955 s each on 16 vCPUs (AMD EPYC, Intel Xeon).", "r²SCAN response to a field in VASP (again, by damped steps, as the Born charges had missed their sum rule), 3 runs (101 atoms): 1,307 to 2,708 s each on 16 vCPUs (AMD EPYC).", "r²SCAN+rVV10 force constants in VASP, 4 runs (101 atoms): 436 to 773 s each on 16 vCPUs (AMD EPYC, Intel Xeon).", "r²SCAN+rVV10 elastic constants in VASP, 6 runs (101 atoms): 691 to 1,193 s each on 16 vCPUs (AMD EPYC).", "HSE06 levels in VASP, 4 runs (101 atoms): 136 to 221 s each on 16 vCPUs (AMD EPYC).", "r²SCAN optical spectrum in VASP, 4 runs (101 atoms): 351 to 750 s each on 16 vCPUs (AMD EPYC, Intel Xeon)."]}